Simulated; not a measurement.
{"formula": "Rh", "space_group": "Fm-3m", "property": "plasma frequency and Fermi velocity", "method": {"name": "r²SCAN", "program": "The DFT code and BoltzTraP2 26.3.1", "known_error": "In our tests on 28 metals, its plasma frequencies missed the measured ones by 13% in the median and were mostly too high, most of all in the magnets Fe and FeSn, at 1.7 and 2.6 times the measured."}, "notes": ["BoltzTraP2 interpolated the bands from 413 irreducible k-points. The sums over the Fermi surface are at 300 K, without spin–orbit coupling. The plasma frequency is Drude's, unscreened. All electrons are taken to have one mean free path λ, which isn't calculated. Correlations that make electrons heavier are left out."], "caution": "The crystal's structure or ground state is in some doubt; see the notes after the results.", "values": {"plasma_frequency_eV": 10.32, "rms_fermi_velocity_1e5_m_per_s": 6.75, "resistivity_times_mean_free_path_1e-16_ohm_m2": 3.21}, "measured": ["Measured: plasma energy 4.16 eV (from infrared Drude fit, optical).", "Measured: plasma energy 5.19 eV (from infrared Drude fit, optical).", "Measured on Rh (Fm-3m): product of resistivity and mean free path 4.5 10⁻¹⁶ Ω m² (film, by Fuchs' model, Fuchs-Sondheimer fit of resistivity against thickness)."], "structure": {"cell": {"a": 3.8}, "sites": [["Rh", "4a", 0, 0, 0]], "relaxed_in": "r²SCAN", "starting_structure": "a measured one from the Crystallography Open Database"}, "ground_state": {"method": "r²SCAN", "program": "dft", "energy_above_hull_meV_per_atom": 0, "magnetic_order": "none"}, "notes_on_the_results": {"notes": ["The remaining notes are on the crystal's structure and ground state.", "Learned potentials relaxed some other structures of this formula and put them higher, and DFT didn't calculate them, so one may still be lower."]}, "run_times": {"this_property": ["r²SCAN single point with band energies, 3 runs (1 atom, 15×15×15 k-mesh): from 1 s (bands at 320 k-points) to 2 s (bands at 413 k-points) on 4 vCPUs (AMD EPYC), summing to 5 s.", "BoltzTraP2, band interpolation and Boltzmann transport, 2 runs (1 atom, 4 bands): 10 s (165 irreducible k-points) and 10 s (413 irreducible k-points) on 4 vCPUs (Intel Xeon).", "Together these used 1.7 vCPU-minutes."]}}